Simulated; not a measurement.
{"material": "amorphous SiO₂/largely crystalline HfO₂ with an oxide layer of 75% Gd and 25% Li", "family": "dipole layers between amorphous silica and largely crystalline hafnia", "design": {"dopant": "Gd", "codopant": "Li", "share": 25}, "added_cations_1e14_per_cm2": {"Gd": 5.44, "Li": 1.81}, "method": "Learned potentials made this structure. NEP89 quenched the two films, and PET-MAD relaxed them, and then, with every mass set to 25 u, melted the middle of the stack at 5000 K, held it at 3200 K for 4.5 ps, cooled it to 1400 K in 9 ps and then to 100 K, and relaxed it. r²SCAN in VASP at 420 eV (PAW, Γ point, dipole correction) then relaxed it for up to 12 steps, towards 0.12 eV/Å. Atoms tagged 0 stayed where the potentials put them, and those tagged 2 moved as one body. A threshold shift is the vacuum step of a blank, which is the same stack with a layer of HfO₂, less this stack's. The learned potential is poor for open 4f shells, so it melted Y in place of Gd, and only the DFT relaxation tells the two apart. There Gd is trivalent, with its 4f electrons held in the core, so their levels are left out of the gap. Our DFT code has no PAW file of Eu, Gd or Yb with 4f in the core, so VASP calculated these cells. The undoped ones are our DFT code's.", "check_against_measurements": "This method missed its check: for six elements, differences between mean shifts were 0.32 V off, where 0.25 was allowed and predicting no change gives 0.44. That supports a large change's direction, and not its size. The other quantities are unchecked. Measured with Gd alone, in other stacks: about −0.35 V from a cap of unknown dose, though +0.11 V without the gate's silicon overlayer (Caraveo-Frescas et al., Applied Physics Letters, 2012). No measured shift was compared for Li.", "limits": "There is no silicon channel, gate metal or fixed charge, and the layer was put at the interface by hand. The potentials have no explicit long-range electrostatics. PET-MAD's energies favour large dipoles more than r²SCAN's do, so it probably exaggerates differences between layers. The slab's free faces can set its gap. The melt's height is fixed by an assumed volume for each oxide, which the added thickness mostly repeats.", "note": "This is one small glass. Its step scatters from glass to glass by 0.6 to 1.2 V, depending on the layer, so only the mean of many is a prediction. A state's shares are of its weight inside VASP's PAW spheres, and another division would give other shares.", "zero_of_the_shifts": "The blank only adds HfO₂ to HfO₂, which should shift nothing, yet its vacuum step lies 0.26 ± 0.05 V from that of the stack with no layer, for an unknown cause. So the zero of these shifts is unsure by about that much, and those from the blank were mostly more negative than the measured ones.", "threshold_shift_of_all_cells_V": {"mean": -0.629, "standard_error": 0.085, "cells": 126, "mean_from_the_stack_with_no_layer": -0.366}, "r2SCAN": {"vacuum_step_hafnia_less_silica_eV": -0.346, "slab_gap_eV": 4.184, "highest_filled_state_shares": {"Si": 0.0, "O": 0.92, "Hf": 0.01, "Gd": 0.07, "Li": 0.0}, "lowest_empty_state_shares": {"Si": 0.34, "O": 0.6, "Hf": 0.01, "Gd": 0.03, "Li": 0.01}, "threshold_shift_V": -1.675, "largest_force_left_eV_per_angstrom": 0.177, "dopants": {"Gd": {"effective_coordination_number": 5.58, "oxygen_bond_angstrom": 2.327, "share_of_its_oxygens_on_Si": 0.31, "share_of_its_oxygens_on_Hf": 0.73}, "Li": {"effective_coordination_number": 3.3, "oxygen_bond_angstrom": 2.01, "share_of_its_oxygens_on_Si": 0.88, "share_of_its_oxygens_on_Hf": 0.12}}, "Si_O_Si_bridges": 43, "oxygens_on_one_Si": 11, "O_O_bonds": 0}, "structure_from_the_learned_potentials": {"cell_angstrom": [10.5, 10.5, 29.0], "elements": "Si O O Si O O Si O O O O O O O O O O O Si Si O Si O O O O Si Si O O Si O O Si Si O Si O Si Si O O O O Si Si O O O O O O O Si Si O O O Si Si Si O O Si O O O Si O O O Si O Hf Hf O Hf O O O Hf O O Hf O O O O O O Hf Hf Hf O O O O Hf O Hf Hf O O Hf Hf O O Hf O Hf Hf O Hf O Hf O Hf O O O O O Hf O O Hf O O O Hf O O O O O O O O O O O Hf O Hf O Gd Gd Gd O Gd O O Li Gd O O O O Gd O O Li", "tags": "110110010111001001101111011001000100010100000111100100100011011010001010111222122112212221121211222211121221122221121111221122121121211221221112111111111111111111", "positions_angstrom": [[2.933, 8.358, 10.369], [3.347, 6.916, 9.732], [6.627, 9.704, 5.477], [9.599, 3.471, 11.97], [6.462, 8.262, 14.407], [6.718, 4.893, 7.671], [4.509, 2.993, 8.384], [5.902, 2.892, 9.201], [7.6, 8.615, 7.769], [0.426, 10.414, 11.937], [4.246, 6.772, 13.973], [1.269, 7.437, 14.196], [5.556, 5.339, 5.334], [1.045, 4.351, 5.995], [3.965, 9.58, 9.902], [8.348, 3.036, 8.334], [1.243, 9.675, 5.608], [7.501, 4.684, 10.229], [1.932, 3.956, 12.339], [0.204, 8.68, 6.385], [2.162, 5.581, 12.323], [4.868, 7.983, 14.791], [2.767, 8.158, 12.008], [9.97, 5.014, 10.932], [4.457, 6.346, 7.454], [0.439, 3.667, 12.881], [1.617, 7.1, 12.664], [7.862, 9.688, 6.554], [9.864, 2.401, 6.298], [1.998, 3.223, 10.848], [4.021, 10.445, 8.494], [7.293, 3.114, 5.886], [2.915, 6.08, 5.361], [0.944, 2.455, 9.878], [3.371, 5.82, 8.516], [4.822, 3.277, 6.805], [7.117, 3.914, 8.915], [9.071, 2.101, 12.869], [1.555, 5.878, 6.25], [7.251, 5.223, 11.793], [3.652, 4.265, 8.934], [3.831, 10.454, 5.374], [1.917, 5.953, 7.832], [3.85, 1.557, 8.583], [6.113, 4.17, 6.332], [0.451, 10.093, 10.384], [9.406, 9.756, 9.862], [8.585, 7.256, 15.544], [1.463, 8.882, 10.03], [1.891, 1.73, 6.226], [5.171, 9.845, 7.512], [1.125, 0.887, 9.635], [8.015, 0.734, 7.043], [0.844, 2.901, 6.731], [7.938, 8.686, 14.974], [9.223, 9.119, 5.876], [2.683, 10.059, 7.658], [0.941, 3.118, 8.344], [9.531, 6.573, 11.031], [9.207, 8.591, 8.738], [2.395, 0.167, 6.172], [8.299, 4.292, 12.691], [8.888, 9.345, 13.864], [8.362, 2.306, 6.864], [0.205, 7.33, 11.833], [4.749, 7.971, 5.455], [0.517, 7.113, 5.993], [4.431, 6.442, 5.839], [9.316, 7.148, 9.478], [0.293, 8.938, 7.992], [9.957, 2.673, 10.527], [5.069, 9.499, 5.913], [7.808, 9.668, 16.248], [9.513, 3.866, 18.183], [8.998, 0.348, 17.294], [3.798, 9.121, 21.847], [4.916, 7.373, 22.135], [6.28, 0.37, 23.608], [2.292, 7.386, 16.743], [3.797, 5.626, 21.847], [4.913, 0.372, 22.133], [2.999, 2.494, 18.986], [8.419, 4.876, 16.816], [7.579, 9.115, 23.236], [3.798, 2.124, 21.845], [0.417, 2.317, 17.75], [9.048, 5.619, 21.847], [6.325, 2.116, 21.649], [8.723, 0.366, 23.658], [0.069, 4.121, 15.51], [6.275, 9.004, 19.388], [2.33, 9.12, 23.24], [1.261, 5.922, 19.58], [3.474, 3.874, 23.659], [5.522, 5.382, 17.803], [5.28, 3.936, 19.955], [8.723, 3.864, 23.657], [4.913, 3.875, 22.133], [8.728, 7.368, 23.664], [7.576, 2.115, 23.234], [6.968, 6.196, 16.431], [3.899, 9.27, 14.702], [10.291, 0.413, 20.005], [2.328, 2.122, 23.235], [3.812, 7.163, 18.006], [1.032, 3.872, 23.609], [9.05, 9.115, 21.846], [0.81, 9.151, 19.46], [2.3, 7.729, 19.36], [10.167, 7.367, 22.139], [10.163, 3.867, 22.134], [1.079, 9.111, 21.656], [7.578, 5.616, 23.236], [2.278, 0.098, 19.463], [3.919, 0.615, 18.362], [3.48, 7.374, 23.666], [1.19, 1.915, 19.55], [10.352, 7.408, 20.043], [8.049, 6.661, 11.734], [7.659, 10.361, 18.855], [6.326, 9.114, 21.652], [6.286, 7.368, 23.609], [4.191, 3.785, 17.988], [6.535, 4.768, 15.108], [6.282, 3.87, 23.607], [2.328, 5.623, 23.239], [5.256, 0.334, 20.014], [1.075, 2.116, 21.651], [0.236, 3.852, 19.956], [9.96, 0.475, 13.611], [6.326, 5.618, 21.651], [0.159, 9.59, 17.541], [1.076, 5.616, 21.653], [3.447, 3.811, 16.142], [7.985, 4.195, 19.505], [3.474, 0.374, 23.658], [9.047, 2.115, 21.843], [2.802, 0.736, 16.716], [1.036, 7.367, 23.614], [1.032, 0.372, 23.609], [3.01, 5.354, 18.711], [6.533, 5.588, 19.593], [5.129, 7.252, 19.997], [10.164, 0.366, 22.134], [4.633, 9.157, 18.155], [2.017, 9.408, 15.844], [6.823, 2.047, 19.426], [4.574, 4.737, 14.069], [7.204, 7.252, 18.491], [8.54, 3.4, 14.992], [5.773, 5.016, 12.246], [0.206, 5.585, 17.963], [9.774, 4.263, 9.236], [0.251, 6.266, 15.898], [9.343, 1.327, 15.453], [2.918, 3.32, 13.428], [8.315, 2.226, 17.756], [5.301, 2.058, 17.833], [1.726, 2.484, 15.64], [5.124, 7.347, 16.314], [1.287, 0.487, 14.453], [2.901, 9.858, 13.148]]}, "structure_after_r2SCAN": {"cell_angstrom": [10.5, 10.5, 29.0], "elements": "Si O O Si O O Si O O O O O O O O O O O Si Si O Si O O O O Si Si O O Si O O Si Si O Si O Si Si O O O O Si Si O O O O O O O Si Si O O O Si Si Si O O Si O O O Si O O O Si O Hf Hf O Hf O O O Hf O O Hf O O O O O O Hf Hf Hf O O O O Hf O Hf Hf O O Hf Hf O O Hf O Hf Hf O Hf O Hf O Hf O O O O O Hf O O Hf O O O Hf O O O O O O O O O O O Hf O Hf O Gd Gd Gd O Gd O O Li Gd O O O O Gd O O Li", "tags": "110110010111001001101111011001000100010100000111100100100011011010001010111222122112212221121211222211121221122221121111221122121121211221221112111111111111111111", "positions_angstrom": [[2.991, 8.358, 10.36], [3.388, 6.913, 9.724], [6.627, 9.704, 5.477], [9.74, 3.462, 12.028], [6.747, 8.704, 14.262], [6.718, 4.893, 7.671], [4.509, 2.993, 8.384], [5.896, 2.912, 9.214], [7.6, 8.615, 7.769], [0.635, 10.475, 11.838], [4.738, 6.9, 13.802], [1.459, 7.405, 14.181], [5.556, 5.339, 5.334], [1.045, 4.351, 5.995], [4.006, 9.589, 9.893], [8.348, 3.036, 8.334], [1.243, 9.675, 5.608], [7.619, 4.678, 10.191], [2.087, 3.982, 12.326], [0.204, 8.68, 6.385], [2.32, 5.608, 12.263], [5.243, 8.148, 14.652], [2.856, 8.182, 11.987], [10.096, 5.018, 10.934], [4.457, 6.346, 7.454], [0.593, 3.751, 12.915], [1.738, 7.11, 12.632], [7.862, 9.688, 6.554], [9.864, 2.401, 6.298], [2.083, 3.179, 10.857], [4.021, 10.445, 8.494], [7.293, 3.114, 5.886], [2.915, 6.08, 5.361], [1.003, 2.45, 9.874], [3.371, 5.82, 8.516], [4.822, 3.277, 6.805], [7.117, 3.914, 8.915], [9.31, 2.096, 12.96], [1.555, 5.878, 6.25], [7.38, 5.174, 11.778], [3.652, 4.265, 8.934], [3.831, 10.454, 5.374], [1.917, 5.953, 7.832], [3.85, 1.557, 8.583], [6.113, 4.17, 6.332], [0.537, 10.095, 10.31], [9.46, 9.765, 9.867], [8.726, 7.382, 15.436], [1.525, 8.857, 9.97], [1.891, 1.73, 6.226], [5.171, 9.845, 7.512], [1.154, 0.893, 9.523], [8.015, 0.734, 7.043], [0.844, 2.901, 6.731], [8.23, 8.874, 14.904], [9.223, 9.119, 5.876], [2.683, 10.059, 7.658], [0.941, 3.118, 8.344], [9.634, 6.565, 11.038], [9.224, 8.593, 8.758], [2.395, 0.167, 6.172], [8.412, 4.236, 12.667], [9.285, 9.396, 13.81], [8.362, 2.306, 6.864], [0.312, 7.334, 11.826], [4.749, 7.971, 5.455], [0.517, 7.113, 5.993], [4.431, 6.442, 5.839], [9.358, 7.157, 9.496], [0.293, 8.938, 7.992], [10.038, 2.666, 10.568], [5.069, 9.499, 5.913], [8.256, 9.866, 16.182], [9.95, 3.969, 18.059], [9.465, 0.484, 17.278], [4.238, 9.218, 21.774], [5.355, 7.47, 22.063], [6.72, 0.467, 23.536], [2.756, 7.417, 16.667], [4.236, 5.724, 21.775], [5.353, 0.469, 22.061], [3.339, 2.583, 18.871], [8.846, 5.108, 16.743], [8.018, 9.212, 23.164], [4.238, 2.221, 21.773], [0.649, 2.231, 17.78], [9.488, 5.716, 21.775], [6.764, 2.213, 21.577], [9.163, 0.463, 23.586], [0.321, 4.064, 15.684], [6.673, 9.126, 19.326], [2.77, 9.217, 23.168], [1.68, 6.018, 19.519], [3.914, 3.971, 23.587], [5.834, 5.527, 17.764], [5.69, 4.038, 19.879], [9.162, 3.961, 23.585], [5.352, 3.972, 22.061], [9.167, 7.465, 23.592], [8.015, 2.212, 23.162], [7.261, 6.257, 16.391], [4.164, 9.34, 14.587], [10.703, 0.48, 19.962], [2.767, 2.219, 23.163], [4.23, 7.259, 17.919], [1.471, 3.969, 23.537], [9.489, 9.212, 21.774], [1.24, 9.232, 19.417], [2.711, 7.82, 19.254], [10.607, 7.464, 22.066], [10.603, 3.964, 22.062], [1.518, 9.208, 21.584], [8.018, 5.714, 23.164], [2.681, 0.193, 19.401], [4.294, 0.691, 18.283], [3.919, 7.471, 23.594], [1.576, 1.986, 19.521], [10.79, 7.497, 19.987], [8.157, 6.624, 11.757], [8.066, 10.504, 18.784], [6.766, 9.211, 21.58], [6.726, 7.465, 23.537], [4.537, 3.882, 17.936], [6.794, 4.752, 15.17], [6.721, 3.968, 23.535], [2.767, 5.72, 23.167], [5.653, 0.429, 19.934], [1.514, 2.213, 21.579], [0.636, 3.935, 19.862], [10.339, 0.509, 13.576], [6.765, 5.714, 21.579], [0.545, 9.63, 17.519], [1.515, 5.713, 21.581], [3.759, 3.858, 16.119], [8.379, 4.308, 19.333], [3.913, 0.47, 23.586], [9.487, 2.212, 21.771], [3.142, 0.75, 16.666], [1.476, 7.464, 23.542], [1.472, 0.469, 23.537], [3.412, 5.452, 18.678], [6.919, 5.696, 19.533], [5.569, 7.373, 19.957], [10.603, 0.463, 22.062], [5.046, 9.246, 18.09], [2.311, 9.405, 15.772], [7.217, 2.168, 19.316], [4.806, 4.82, 14.102], [7.566, 7.346, 18.414], [8.763, 3.292, 15.152], [5.903, 4.908, 12.195], [0.621, 5.665, 17.916], [9.712, 4.21, 9.316], [0.336, 6.288, 15.852], [9.99, 1.311, 15.446], [3.093, 3.371, 13.412], [8.618, 2.419, 17.402], [5.64, 2.156, 17.766], [2.035, 2.462, 15.565], [5.543, 7.49, 16.168], [1.742, 0.493, 14.242], [3.13, 10.04, 13.106]]}, "run_times": ["melt and quench of 2 cells with the learned potential PET-MAD, 64 runs (162 atoms): 2,185 to 7,418 s each on 4 vCPUs (AMD EPYC, Intel Xeon).", "r²SCAN relaxation in VASP, 126 runs (162 atoms): 1,263 to 5,955 s each on 16 vCPUs (AMD EPYC, Intel Xeon).", "HSE06 single point in VASP, 4 runs (162 atoms): 1,555 to 2,656 s each on 16 vCPUs (AMD EPYC)."]}